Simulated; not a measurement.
{"series": "cyclo[CCHCH2CH2CHCHCHCH]*, on the clean faces of conductors", "what_changes": "the face", "about": "These values are gathered from the members' own records, and the series may have further members that aren't given here. A pair of members is compared in the methods that have both. The methods disagree on it if two put it in opposite orders, each by more than any stated margin, and it's otherwise too close to tell if one is within that margin. Signs are counted likewise. A percentage is null where the mean size is within the margin. Agreement between methods doesn't show that they're right.", "quantities": [{"quantity": "the energy of 8 CH4(g) → cyclo[CCHCH2CH2CHCHCHCH]* + 11.5 H2(g), in eV", "methods_and_checks": ["Plane-wave PAW DFT. rev-vdW-DF2 made the structures and vibrations, from starts that learned potentials proposed, and r²SCAN+rVV10, optB88-vdW and RPBE are single points on those structures. optB88-vdW is close kin to rev-vdW-DF2, so their agreement shows little, and RPBE has no dispersion, so it binds large fragments too weakly. A star marks what is adsorbed. Each fragment is alone in its cell on a clean face, where a film that grows is crowded and rough. Energies are electronic, with no zero-point energy unless they say so. Against 9 binding energies of H, O and small molecules on Ru, Rh and Ir, derived from measurements, the mean absolute error was 0.33 eV (29% of the mean size) in rev-vdW-DF2, 0.49 (43%) in r²SCAN+rVV10, 0.33 (29%) in optB88-vdW and 0.29 (25%) in RPBE. In rev-vdW-DF2, all of them were too strong. RPBE's error is mostly that of NH₃ and two alkanes, which it binds too weakly or not at all. In rev-vdW-DF2, 7 differences between them of over 0.2 eV (0.61 on average) were 25% off, and 100% had the right sign. So rev-vdW-DF2 missed our pass mark (0.2 eV and 25%, with differences under 50% off and 85% right in sign). Trends between faces are barely tested. No measured case had a halogen, a precursor or a large ligand, or was on Mo or a compound."], "members": [{"member": "IrSi(011)", "rev-vdW-DF2": 7.85, "r²SCAN+rVV10": 8.77, "optB88-vdW": 7.96, "RPBE": 10.62}, {"member": "θ-CuAl₂(101)", "rev-vdW-DF2": 8.46, "r²SCAN+rVV10": 9.4, "optB88-vdW": 8.33, "RPBE": 10.88}], "agreement": {"margin": 0.05, "all methods but RPBE": {"on_each_member's_sign": {"agree": 2, "disagree": 0}, "on_each_pair's_order": {"agree": 1, "disagree": 0}}, "all methods": {"on_each_member's_sign": {"agree": 2, "disagree": 0}, "on_each_pair's_order": {"agree": 1, "disagree": 0}}, "r²SCAN+rVV10 against rev-vdW-DF2": {"on_each_member's_sign": {"agree": 2, "disagree": 0}, "on_each_pair's_order": {"agree": 1, "disagree": 0}, "mean_difference": 0.93, "mean_absolute_difference_as_percent_of_the_mean_size": 11.4, "mean_absolute_difference_in_changes_between_members_as_percent_of_their_mean_size": 3.3}, "optB88-vdW against rev-vdW-DF2": {"on_each_member's_sign": {"agree": 2, "disagree": 0}, "on_each_pair's_order": {"agree": 1, "disagree": 0}, "mean_difference": -0.01, "mean_absolute_difference_as_percent_of_the_mean_size": 1.5, "mean_absolute_difference_in_changes_between_members_as_percent_of_their_mean_size": 39.3}, "RPBE against rev-vdW-DF2": {"on_each_member's_sign": {"agree": 2, "disagree": 0}, "on_each_pair's_order": {"agree": 1, "disagree": 0}, "mean_difference": 2.59, "mean_absolute_difference_as_percent_of_the_mean_size": 31.8, "mean_absolute_difference_in_changes_between_members_as_percent_of_their_mean_size": 57.4}}}]}